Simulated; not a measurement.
{"formula": "Ce2O3", "space_group": "P-3m1", "property": "relaxed structure and ground state", "method": {"name": "rVV10", "program": "VASP 6.6.1", "in_general": "The crystal is relaxed with density functional theory in VASP, a plane-wave PAW code, using rVV10, a nonlocal van der Waals functional, with spin. DFT starts from a learned potential's guess (PET-MAD or PET-OMat) where that lies near the starting structure, and from the starting structure too where the guess goes far. A few collinear magnetic orders are tried wherever a moment survives, and the relaxation keeps the starting symmetry unless such an order lowers it. All this is at 0 K, for perfectly ordered crystals, without zero-point energy, spin–orbit coupling or a Hubbard U. VASP gives the energies, forces and stresses, and our own optimiser moves the atoms and the cell, with the stress corrected for the finite cutoff.", "caveats": ["A partly filled f shell can have several states, which VASP didn't search, so this one may not be the lowest. We haven't tested this functional against measurements on such crystals.", "The ground state's runs didn't search the filling of the open d or f shell, so a state of lower energy, perhaps with a gap, may have been missed.", "A structure of 1926 has it in P321. This is the accepted one, in P-3m1."]}, "notes": ["Ce's 4f electrons are in the valence. Functionals often place such levels poorly, and we haven't tested rVV10 on them.", "A partly filled f shell can have several states, which VASP didn't search, so this one may not be the lowest. We haven't tested this functional against measurements on such crystals."], "structure": {"cell": {"a": 3.867, "c": 6.089}, "sites": [["Ce", "2d", "1/3", "2/3", 0.2438], ["O", "1a", 0, 0, 0], ["O", "2d", "1/3", "2/3", 0.645]], "relaxed_in": "rVV10", "starting_structure": "a calculated one from the Materials Project", "before_relaxation": {"space_group": "P-3m1", "cell": {"a": 3.871, "c": 5.896}, "sites": [["Ce", "2d", "1/3", "2/3", 0.2387], ["O", "1a", 0, 0, 0], ["O", "2d", "1/3", "2/3", 0.6489]]}}, "values": {"volume_Å3_per_atom": 15.77, "density_g_per_cm3": 6.91, "formation_energy_eV_per_atom": -3.52, "band_gap_eV": 0.0, "magnetic_order": "ferromagnetic", "net_spin_moment_μB_per_formula_unit": 2.0, "largest_atomic_spin_moment_μB": 0.82}, "notes_on_the_results": {"notes": ["Relaxed Ce₂O₃: space group P-3m1, 5 atoms in the primitive cell, 15.77 Å³ per atom, 6.91 g/cm³", "Neighbours: Ce has 7 O (3 at 2.33, 1 at 2.44 and 3 at 2.68 Å). O1 has 6 Ce at 2.68 Å. O2 has 4 Ce (3 at 2.33 and 1 at 2.44 Å). The shortest Ce–Ce distance is 3.71 Å.", "Formation energy: −3.520 eV per atom, from fcc Ce (space group Fm-3m) and O₂ molecules.", "Magnetism: ferromagnetic, with a net moment of 2.00 μB per formula unit (μ₀M = 0.296 T). The pairs that O bridges at over 140° are Ce–O–Ce at 5.36 Å (180°). The moments within atomic spheres, whose radii are about 0.4 of each atom's shortest bond and so grow with it, are Ce 0.82 μB.", "This is the lowest state found from 13 collinear starts. On the structure relaxed from parallel spins, rougher runs with fewer k-points give the states these energies in meV per Ce, by the share of Ce–Ce pairs that are opposed: parallel, 0; all at 3.71 Å, all at 3.84 Å and all at 5.36 Å, +25; none at 3.71 Å, all at 3.84 Å and none at 5.36 Å, +25; 2/3 at 3.71 Å, 2/3 at 3.84 Å and none at 5.36 Å, +26. With each relaxed and with the full k-points, the best other state lies 18.8 meV per Ce higher. The list leaves out further states, from +40 up.", "Band gap (rVV10): none, so it is a metal. The density of states at the Fermi level, averaged over about 0.1 eV, is 2.11 per eV per atom. Its spin polarisation is 100%, in favour of the majority spin. It is a half-metal: the minority spin has a gap of 3.68 eV, with the Fermi level 3.40 eV above the gap's lower edge."]}, "run_times": {"this_calculation": ["VASP, rVV10 single point, 18 runs: from 28 s (5 atoms, 240 k-points, light settings) to 4.2 min (10 atoms, 144 k-points, spin-polarised, light settings) on 16 vCPUs, summing to 32 min.", "The learned potential PET-OMat, finite-difference Hessian to precondition DFT's relaxation, 2 runs (5 atoms): 12 s each on 4 vCPUs (Intel Xeon).", "VASP, rVV10 relaxation, 2 runs (5 atoms, 288 k-points, spin-polarised, 4 steps): 3.9 to 5.3 min each on 16 vCPUs (Intel Xeon).", "VASP, rVV10 single point with band energies (5 atoms, 700 k-points, bands at 261 k-points, spin-polarised): 3.9 min on 16 vCPUs (AMD EPYC).", "Together these used 12 vCPU-hours."]}}